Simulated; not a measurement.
{"formula": "Ce5Ru19P12", "space_group": "P-62m", "property": "Bader charges", "method": {"name": "r²SCAN, with Bader's analysis of the density", "program": "our DFT code", "known_error": "In our tests on over 100 crystals, our DFT code's and VASP's mean charges of an element differed by 0.01 e in the median, and by about 0.3 e at most, in perchlorates, where our DFT code's match a calculation with all the electrons."}, "notes": ["Sites are numbered by element in the order of the structure's list, and are given only where an element's atoms differ by 0.05 e or more.", "A Bader charge is not an oxidation state: in a salt it's usually smaller, and in an alloy it also counts how the atoms share the space.", "Our own script averages the atoms' charges, and gives any maximum of the density on a bond between two like atoms of a non-metal or metalloid to those atoms.", "Electrons between the atoms, as in an electride, count as an atom's unless the density has a maximum there.", "The remaining notes are on the crystal's structure and ground state.", "r²SCAN leaves the 4f electron of trivalent Ce at the Fermi level, which can make an insulator a metal. A partly filled 4f shell has several states in r²SCAN, and a calculation can end in one that is up to 0.1 eV per atom above the lowest."], "values": {"mean_charges_e": {"Ce": 1.54, "Ru": -0.15, "P": -0.41}, "charges_of_unlike_sites_e": {"Ru1": -0.69, "Ru2": 0.1, "Ru3": -0.16, "Ru4": -0.19, "Ru5": -0.14, "P1": -0.4, "P2": -0.51, "P3": -0.36}, "mean_basin_volumes_Å3": {"Ce": 17.8, "Ru": 15.2, "P": 13.5}}, "structure": {"cell": {"a": 12.538, "c": 3.964}, "sites": [["Ce", "2c", "1/3", "2/3", 0], ["Ce", "3g", 0.1865, 0, 0.5], ["Ru", "1a", 0, 0, 0], ["Ru", "3f", 0.5563, 0, 0], ["Ru", "3g", 0.7168, 0, 0.5], ["Ru", "6j", 0.1844, 0.8078, 0], ["Ru", "6k", 0.1258, 0.4936, 0.5], ["P", "3f", 0.3759, 0, 0], ["P", "3f", 0.814, 0, 0], ["P", "6k", 0.1714, 0.6958, 0.5]], "relaxed_in": "r²SCAN", "starting_structure": "a calculated one from the Materials Project"}, "ground_state": {"method": "r²SCAN", "program": "our DFT code", "energy_above_hull_meV_per_atom": 0, "magnetic_order": "none"}, "run_times": {"this_property": ["Our DFT code, r²SCAN single point with Bader charges (36 atoms, 208 k-points): 2.8 min on 16 vCPUs (AMD EPYC)."]}}